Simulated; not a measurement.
{"series": "Capture at the (0/-1) level of Sn on a cation's site, in several hosts", "what_changes": "the host", "about": "These values are gathered from the members' own records, and the series may have further members that aren't given here. A pair of members is compared in the methods that have both. The methods disagree on it if two put it in opposite orders, each by more than any stated margin, and it's otherwise too close to tell if one is within that margin. Signs are counted likewise. A percentage is null where the mean size is within the margin. Agreement between methods doesn't show that they're right.", "quantities": [{"quantity": "the level above the valence band, in eV", "methods_and_checks": ["DFT, in supercells of 120 to 224 sites, with the screened hybrid HSE06, r²SCAN with 1/ε∞ of exact exchange (DD-r²SCAN), the middle-range hybrid HISS and plain r²SCAN. Each has its own band edges and its own curves, along the line between the two charges' minima. A small v is a vacancy. HSE06's levels passed their lab check, missing 55 measured ones, mostly in Si, Ge and GaN, by 0.13 eV on average (10% of the gap), while HISS's and r²SCAN's failed it. HSE06's differences within a host missed by 0.14 eV, nearly their own mean size, its only three in oxides were about 0.4 eV too shallow, and no gate oxide or silicon nitride was checked."], "members": [{"member": "Sn_La in hexagonal La₂O₃", "note": "0 is never the stable charge.", "HSE06": 2.64, "DD-r²SCAN": 3.24, "HISS": 3.3, "r²SCAN": 2.01}, {"member": "Sn_Zr in monoclinic ZrO₂", "note": "-1 is never the stable charge.", "HSE06": 4.63, "DD-r²SCAN": 5.16, "HISS": 5.42, "r²SCAN": 3.9}, {"member": "Sn_Al in rhombohedral LaAlO₃", "note": "0 is never the stable charge.", "HSE06": 4.68, "DD-r²SCAN": 5.33, "HISS": 5.43}, {"member": "Sn_Al in wurtzite AlN", "note": "0 is never the stable charge. Its own record has further notes.", "HSE06": 4.33, "DD-r²SCAN": 4.93, "HISS": 4.89, "r²SCAN": 3.81}, {"member": "Sn_Y in bixbyite Y₂O₃", "HSE06": 3.52, "DD-r²SCAN": 4.34, "HISS": 4.19, "r²SCAN": 2.87}, {"member": "Sn_Hf in monoclinic HfO₂", "note": "-1 is never the stable charge.", "HSE06": 4.79, "DD-r²SCAN": 5.36, "HISS": 5.56, "r²SCAN": 4.01}, {"member": "Sn_Si in β-Si₃N₄", "note": "-1 is never the stable charge.", "HSE06": 5.21, "DD-r²SCAN": 5.8, "HISS": 5.93, "r²SCAN": 4.45}, {"member": "Sn_Si in orthorhombic Si₂N₂O", "note": "-1 is never the stable charge.", "HSE06": 5.11, "DD-r²SCAN": 6.02, "HISS": 5.82, "r²SCAN": 4.32}, {"member": "Sn_Hf in hafnon, HfSiO₄", "note": "-1 is never the stable charge.", "HSE06": 5.19, "DD-r²SCAN": 6.08, "HISS": 6.0, "r²SCAN": 4.42}, {"member": "Sn_Si in α-quartz SiO₂", "note": "Its own record has further notes.", "HSE06": 6.23, "DD-r²SCAN": 8.06, "HISS": 7.14, "r²SCAN": 5.22}, {"member": "Sn_Al in α-Al₂O₃", "note": "0 is never the stable charge.", "HSE06": 5.7, "DD-r²SCAN": 6.95, "HISS": 6.47, "r²SCAN": 4.98}], "agreement": {"margin": 0.03, "all methods": {"on_each_member's_sign": {"agree": 11, "disagree": 0}, "on_each_pair's_order": {"agree": 51, "disagree": 1, "too_close_to_tell": 3}}, "DD-r²SCAN against HSE06": {"on_each_member's_sign": {"agree": 11, "disagree": 0}, "on_each_pair's_order": {"agree": 52, "disagree": 1, "too_close_to_tell": 2}, "mean_difference": 0.84, "mean_absolute_difference_as_percent_of_the_mean_size": 17.8, "mean_absolute_difference_in_changes_between_members_as_percent_of_their_mean_size": 35.6}, "HISS against HSE06": {"on_each_member's_sign": {"agree": 11, "disagree": 0}, "on_each_pair's_order": {"agree": 53, "disagree": 0, "too_close_to_tell": 2}, "mean_difference": 0.738, "mean_absolute_difference_as_percent_of_the_mean_size": 15.6, "mean_absolute_difference_in_changes_between_members_as_percent_of_their_mean_size": 9.3}, "r²SCAN against HSE06": {"on_each_member's_sign": {"agree": 10, "disagree": 0}, "on_each_pair's_order": {"agree": 44, "disagree": 0, "too_close_to_tell": 1}, "mean_difference": -0.736, "mean_absolute_difference_as_percent_of_the_mean_size": 15.5, "mean_absolute_difference_in_changes_between_members_as_percent_of_their_mean_size": 11.8}}}, {"quantity": "the mean of the two charges' relaxation energies, in eV", "methods_and_checks": ["DFT, in supercells of 120 to 224 sites, with the screened hybrid HSE06, r²SCAN with 1/ε∞ of exact exchange (DD-r²SCAN), the middle-range hybrid HISS and plain r²SCAN. Each has its own band edges and its own curves, along the line between the two charges' minima. A small v is a vacancy. These missed their lab check: 20 in HSE06, mostly in GaN, were too large by 0.17 eV on average (53% of their mean), as an offset and not a factor, though changes within a host were good to 28%."], "members": [{"member": "Sn_La in hexagonal La₂O₃", "note": "0 is never the stable charge.", "HSE06": 1.27, "DD-r²SCAN": 1.31, "HISS": 1.4, "r²SCAN": 1.13}, {"member": "Sn_Zr in monoclinic ZrO₂", "note": "-1 is never the stable charge. HSE06's, DD-r²SCAN's, HISS's and r²SCAN's rest on an extended curve.", "HSE06": 1.11, "DD-r²SCAN": 1.15, "HISS": 1.3, "r²SCAN": 0.9}, {"member": "Sn_Al in rhombohedral LaAlO₃", "note": "0 is never the stable charge. HSE06's, DD-r²SCAN's and HISS's rest on an extended curve.", "HSE06": 1.43, "DD-r²SCAN": 1.46}, {"member": "Sn_Al in wurtzite AlN", "note": "0 is never the stable charge. Its own record has further notes.", "HSE06": 1.31, "DD-r²SCAN": 1.41, "HISS": 1.49, "r²SCAN": 1.24}, {"member": "Sn_Y in bixbyite Y₂O₃", "HSE06": 1.38, "DD-r²SCAN": 1.47, "HISS": 1.52, "r²SCAN": 1.3}, {"member": "Sn_Hf in monoclinic HfO₂", "note": "-1 is never the stable charge. HSE06's, DD-r²SCAN's, HISS's and r²SCAN's rest on an extended curve.", "HSE06": 1.23, "DD-r²SCAN": 1.32, "HISS": 1.42, "r²SCAN": 1.06}, {"member": "Sn_Si in β-Si₃N₄", "note": "-1 is never the stable charge. In r²SCAN the relaxation energy of Sn_Si(-1) is from a calculated point that the curves leave out, where the carrier has partly spread.", "HSE06": 1.35, "DD-r²SCAN": 1.46, "HISS": 1.46, "r²SCAN": 1.33}, {"member": "Sn_Si in orthorhombic Si₂N₂O", "note": "-1 is never the stable charge.", "HSE06": 1.67, "DD-r²SCAN": 1.84, "HISS": 1.86, "r²SCAN": 1.6}, {"member": "Sn_Hf in hafnon, HfSiO₄", "note": "-1 is never the stable charge.", "HSE06": 1.41, "DD-r²SCAN": 1.51, "HISS": 1.56, "r²SCAN": 1.32}, {"member": "Sn_Si in α-quartz SiO₂", "note": "Its own record has further notes.", "HSE06": 1.8, "DD-r²SCAN": 2.09, "HISS": 2.03, "r²SCAN": 1.71}, {"member": "Sn_Al in α-Al₂O₃", "note": "0 is never the stable charge.", "DD-r²SCAN": 1.65, "HISS": 1.68, "r²SCAN": 1.48}]}, {"quantity": "the classical barrier to capturing an electron, in eV, where the level is in the gap and the curves give one under 2.5", "methods_and_checks": ["DFT, in supercells of 120 to 224 sites, with the screened hybrid HSE06, r²SCAN with 1/ε∞ of exact exchange (DD-r²SCAN), the middle-range hybrid HISS and plain r²SCAN. Each has its own band edges and its own curves, along the line between the two charges' minima. A small v is a vacancy. These missed their lab check: half of 16 in HSE06 were 0.12 to 2.3 eV where the measured activation energy is under 0.09, so a high one doesn't show that the real capture is slow."], "members": [{"member": "Sn_La in hexagonal La₂O₃", "note": "0 is never the stable charge."}, {"member": "Sn_Zr in monoclinic ZrO₂", "note": "-1 is never the stable charge. HSE06's, DD-r²SCAN's, HISS's and r²SCAN's rest on an extended curve.", "HSE06": 0.03, "DD-r²SCAN": 0.0, "HISS": 0.04, "r²SCAN": 0.09}, {"member": "Sn_Al in rhombohedral LaAlO₃", "note": "0 is never the stable charge. HSE06's and DD-r²SCAN's rest on an extended curve.", "HSE06": 0.08, "DD-r²SCAN": 0.05}, {"member": "Sn_Al in wurtzite AlN", "note": "0 is never the stable charge. Its own record has further notes.", "HSE06": 0.0, "DD-r²SCAN": 0.04, "HISS": 0.01, "r²SCAN": 0.01}, {"member": "Sn_Y in bixbyite Y₂O₃", "note": "DD-r²SCAN's rests on an extended curve.", "r²SCAN": 0.08}, {"member": "Sn_Hf in monoclinic HfO₂", "note": "-1 is never the stable charge. HSE06's, DD-r²SCAN's, HISS's and r²SCAN's rest on an extended curve.", "HSE06": 0.01, "DD-r²SCAN": 0.0, "HISS": 0.02, "r²SCAN": 0.04}, {"member": "Sn_Si in β-Si₃N₄", "note": "-1 is never the stable charge. r²SCAN's rests on an extended curve.", "DD-r²SCAN": 0.0}, {"member": "Sn_Si in orthorhombic Si₂N₂O", "note": "-1 is never the stable charge.", "HSE06": 0.0, "DD-r²SCAN": 0.04, "HISS": 0.01, "r²SCAN": 0.01}, {"member": "Sn_Hf in hafnon, HfSiO₄", "note": "-1 is never the stable charge. r²SCAN's rests on an extended curve.", "HSE06": 0.08, "HISS": 0.07, "r²SCAN": 0.01}, {"member": "Sn_Si in α-quartz SiO₂", "note": "Its own record has further notes.", "HSE06": 0.0, "HISS": 0.0, "r²SCAN": 0.0}, {"member": "Sn_Al in α-Al₂O₃", "note": "0 is never the stable charge.", "r²SCAN": 0.09}]}, {"quantity": "the classical barrier to capturing a hole, in eV, where the level is in the gap and the curves give one under 2.5", "methods_and_checks": ["DFT, in supercells of 120 to 224 sites, with the screened hybrid HSE06, r²SCAN with 1/ε∞ of exact exchange (DD-r²SCAN), the middle-range hybrid HISS and plain r²SCAN. Each has its own band edges and its own curves, along the line between the two charges' minima. A small v is a vacancy. These missed their lab check: half of 16 in HSE06 were 0.12 to 2.3 eV where the measured activation energy is under 0.09, so a high one doesn't show that the real capture is slow."], "members": [{"member": "Sn_La in hexagonal La₂O₃", "note": "0 is never the stable charge. r²SCAN's rests on an extended curve."}, {"member": "Sn_Zr in monoclinic ZrO₂", "note": "-1 is never the stable charge. HSE06's is over 2.5."}, {"member": "Sn_Al in rhombohedral LaAlO₃", "note": "0 is never the stable charge."}, {"member": "Sn_Al in wurtzite AlN", "note": "0 is never the stable charge. Its own record has further notes. HSE06's is over 2.5."}, {"member": "Sn_Y in bixbyite Y₂O₃"}, {"member": "Sn_Hf in monoclinic HfO₂", "note": "-1 is never the stable charge. HSE06's is over 2.5."}, {"member": "Sn_Si in β-Si₃N₄", "note": "-1 is never the stable charge. HSE06's is over 2.5."}, {"member": "Sn_Si in orthorhombic Si₂N₂O", "note": "-1 is never the stable charge. HSE06's is over 2.5."}, {"member": "Sn_Hf in hafnon, HfSiO₄", "note": "-1 is never the stable charge. HSE06's is over 2.5."}, {"member": "Sn_Si in α-quartz SiO₂", "note": "Its own record has further notes. HSE06's is over 2.5."}, {"member": "Sn_Al in α-Al₂O₃", "note": "0 is never the stable charge. HSE06's is over 2.5."}]}]}